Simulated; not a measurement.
{"formula": "Ba3Al3As5", "space_group": "R-3c", "property": "point defect", "of": {"defect": "interstitial Ba"}, "method": {"name": "HSE06 supercell at one k-point, with the atoms held where r²SCAN+rVV10 left them after a search in PBEsol, and corrected for its size", "program": "VASP 6.6.1, with our DFT code for the band gap and the permittivities, and pydefect 0.10.1 for the correction"}, "notes": ["Charges from +2 to 0 were calculated, in a supercell of 66 atoms whose images lie 13.1 Å apart. There, at one mean-value k-point, away from Γ, VASP relaxed six defect structures with PBEsol, and then, with r²SCAN+rVV10, the best at each charge that the defect held. A relaxation stops, often at its first step in the second functional, once it is predicted to gain under 4 meV more in the first or 8 meV in the second, and that gain is counted. One that runs out of steps may have up to 50 meV left. The size correction (after Kumagai and Oba) uses a static permittivity of 16.1.", "Only its likeliest places were calculated, so a lower one may have been missed. Only the nearest neighbours are listed, so longer bonds may be left out.", "The remaining notes are on the crystal's structure and ground state.", "The gap in r²SCAN+rVV10 is typically 20 to 30% too narrow, by our tests."], "caution": "Some of these results are doubtful; see the notes after them.", "values": {"host_band_gap_eV": 1.95, "stable_charges": [2, 1, 0], "further_charges_may_be_stable": true, "transition_levels": [{"charges": "+2/+1", "above_valence_band_eV": 1.17, "below_conduction_band_eV": 0.78}, {"charges": "+1/0", "above_valence_band_eV": null, "below_conduction_band_eV": null}]}, "structure": {"cell": {"a": 14.969, "c": 29.713}, "sites": [["Ba", "6a", 0, 0, 0.25], ["Ba", "12c", 0, 0, 0.1017], ["Ba", "36f", 0.0243, 0.472, 0.3272], ["Al", "18e", 0.271, 0, 0.25], ["Al", "36f", 0.0315, 0.4767, 0.0489], ["As", "18e", 0.6306, 0, 0.25], ["As", "36f", 0.0393, 0.2237, 0.9313], ["As", "36f", 0.0633, 0.1988, 0.3117]], "relaxed_in": "r²SCAN+rVV10", "starting_structure": "a measured one from the Crystallography Open Database"}, "ground_state": {"method": "r²SCAN+rVV10", "program": "our DFT code", "energy_above_hull_meV_per_atom": 0, "magnetic_order": "none"}, "notes_on_the_results": {"notes": ["VASP then ran HSE06 on three of the defect's structures and on the perfect cell, with the atoms held. Those are the states that were stable in r²SCAN or might become so, and the hybrid hasn't tested any other charge. The valence-band top is the perfect cell's highest level, moved by r²SCAN's step from its k-point to the true top, and the gap of 1.9 eV is HSE06's by our DFT code.", "A carrier is widely spread in the hybrid. In so small a cell its exchange with itself and the size correction then make its level too deep, so that isn't settled.", "As the Fermi level rises through the gap, the defect's charge goes from +2 to +1, then 0. (+2/+1) lies 1.17 eV above the valence-band top and 0.78 eV below the conduction-band bottom. (+1/0) isn't settled, and came out 1.76 eV above the valence-band top and 0.19 eV below the conduction-band bottom. No negative state was found to be stable in the gap.", "Counting from the valence-band top, the study from r²SCAN+rVV10's energies, in the same gap, has (+2/+1) at 1.10 eV; (+1/0) not settled.", "At a charge of +2, it has 6 As at 3.52 to 3.57 Å and 2 Ba at 3.69 Å. At a charge of +1, with one unpaired electron and 78% of the atoms' spin on three Ba, it has 6 As at 3.55 to 3.58 Å and 2 Ba at 3.62 to 3.69 Å. At a charge of 0, it has 6 As at 3.50 to 3.55 Å and 2 Ba at 3.70 Å.", "At a charge of 0 a carrier has a wide orbital, which in so small a cell gains up to 0.07 eV too much by exchange with itself, so it may be bound that much less.", "No run was made at a negative charge, since the search stops where PBEsol shows no level of the defect's own for more electrons, so such a state isn't ruled out."], "on_the_method": {"known_error": "This sort of defect wasn't checked systematically, but donors' levels deeper than 0.1 eV were 0.3 eV from measured ones on average, and anion vacancies' 0.5 eV."}}, "run_times": {"this_property": ["Our DFT code, r²SCAN single point, 2 runs (66 atoms): 17 s (9 k-points) and 25 s (3×3×3 k-mesh) on 16 vCPUs (AMD EPYC).", "Our DFT code, r²SCAN single point with band energies, 3 runs (66 atoms): from 31 s (16 k-points, bands at 4 k-points) to 75 s (9 k-points, bands at 25 k-points) on 16 vCPUs (AMD EPYC), summing to 2.9 min.", "Our DFT code, HSE06 single point (66 atoms, 4 k-points): 9.6 min on 32 vCPUs (AMD EPYC).", "Our DFT code, r²SCAN DFPT Γ-point phonons, permittivity and Born charges with their ground state (66 atoms, 2×2×2 k-mesh, further k-points of its own for the field's response): 7.6 min on 16 vCPUs (AMD EPYC).", "pydefect, finite-size charge corrections, 8 runs: 2 to 6 s each on 4 vCPUs, summing to 25 s.", "Its runs, timed or not, include those on the perfect crystal, and the semilocal search for the defect's structures."]}}